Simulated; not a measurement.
{"material": "amorphous Sc₂Si₂O₇ on GaN", "family": "amorphous insulators on GaN and silicon carbide", "design": {"channel": "GaN", "host": "Si", "guest": "Sc", "share": 0.5, "nitrogen": 0}, "what": "one cell of amorphous Sc₂Si₂O₇", "formula": "Sc20O70Si20", "method": "Quenched from the melt with the learned potential PET-MAD, which also gave the vibrations, and relaxed with its cell in r²SCAN (our DFT code). The gap with vibrations is from one snapshot, so its difference from the gap at rest is noisy. A gap is at Γ. It passes over one filled level for every 20 anions, and up to as many empty ones that are spread over fewer than ten atoms. The optical permittivity is from r²SCAN in VASP.", "check_against_measurements": {"summary": "Barriers for holes were compared with 18 photoemission values from three groups, mostly of simple oxides on GaN. A change of insulator within one group's values was 0.63 eV off, against 1.03 eV for predicting no change, but among the metal oxides alone it was hardly better than predicting no change. Barriers for electrons failed the same check (1.6 eV off, no better than no change), and oxynitrides, the interface's own dipole and the other properties are unchecked.", "properties": {"barrier for holes": {"bar": "missed, with an error in a change of 0.63 eV, where 0.5 was allowed and predicting no change gives 1.03", "least_change_taken_as_resolved": "0.65 eV"}}, "failed": {"barrier for electrons": "an error in a change of 1.63 eV, against a bar of 0.50 and 1.60 for predicting no change"}}, "known_limit": "Against 12 measured cases on GaN and SiC, ten of this method's conduction edges were within about 0.8 eV, as often high as low. MgO's was about 3 eV too low, and that of an oxide of Al and Ti 1.5 eV too high. So a change in the barrier for electrons between insulators was no better than predicting none.", "caveats": ["By our own rule, a cell is partly crystallised if its cations' strongest Bragg peak is over half a perfect crystal's. Glassy ones have 0.15 to 0.4 of it, and some lie between.", "The hybrid's gaps of these glasses can miss those of real films by about 2 eV either way. Silica's is 9.9 eV against a measured 8.9 (Afanas'ev and Stesmans, 2000), and MgO's barriers on GaN are 2.3 eV for holes and 0.1 for electrons, against a measured 1.2 and 2.8 (Supardan and colleagues, 2019)."], "quench_ps": 13.8, "partly_crystallised": false, "density_g_cm3": 2.705, "optical_permittivity_zz": 2.8, "gap_ev": {"r2scan": 4.479, "hse06": 5.733, "dielectric_dependent_pbe0": 7.602, "dielectric_dependent_pbe0_with_vibrations": 7.423}, "cations": {"Sc": {"anions_around": 5.35, "median_bond_angstrom": 2.098}, "Si": {"anions_around": 4.0, "median_bond_angstrom": 1.629}}, "largest_force_left_ev_angstrom": 0.046, "structure_from_learned_potential": {"lattice_angstrom": [[11.754, 0.0, 0.0], [0.0, 11.754, 0.0], [0.0, 0.0, 11.754]], "sites_fractional": [["O", 0.7793, 0.707, 0.8462], ["Si", 0.2695, 0.0078, 0.1927], ["O", 0.3951, 0.6474, 0.8932], ["O", 0.7439, 0.5634, 0.9992], ["O", 0.7588, 0.6562, 0.2053], ["Si", 0.2184, 0.1549, 0.3897], ["Si", 0.7242, 0.5432, 0.1339], ["Si", 0.6862, 0.6824, 0.7468], ["Si", 0.8065, 0.2949, 0.5551], ["O", 0.9723, 0.548, 0.6353], ["Sc", 0.0523, 0.42, 0.5594], ["O", 0.0207, 0.0227, 0.6707], ["O", 0.8198, 0.2066, 0.6594], ["O", 0.5399, 0.8593, 0.548], ["O", 0.8053, 0.5075, 0.3873], ["O", 0.1394, 0.124, 0.4989], ["Sc", 0.7478, 0.9006, 0.2461], ["O", 0.4031, 0.4671, 0.2558], ["O", 0.7369, 0.4027, 0.5955], ["O", 0.8204, 0.8879, 0.085], ["Sc", 0.0751, 0.5666, 0.7825], ["Sc", 0.4698, 0.2975, 0.3486], ["Sc", 0.8556, 0.3578, 0.3112], ["O", 0.4033, 0.0394, 0.1777], ["O", 0.9339, 0.7122, 0.4935], ["O", 0.4011, 0.4651, 0.033], ["O", 0.6167, 0.8423, 0.3359], ["Sc", 0.7925, 0.0288, 0.9847], ["O", 0.2237, 0.9545, 0.621], ["O", 0.9264, 0.7006, 0.0143], ["Si", 0.7756, 0.1862, 0.7885], ["Sc", 0.8737, 0.651, 0.3275], ["O", 0.8004, 0.0491, 0.8141], ["O", 0.9244, 0.1144, 0.0398], ["O", 0.9479, 0.915, 0.9144], ["Si", 0.2501, 0.3963, 0.7935], ["O", 0.7648, 0.6553, 0.6303], ["Sc", 0.4932, 0.4963, 0.8617], ["O", 0.575, 0.3643, 0.9336], ["O", 0.775, 0.035, 0.3358], ["Sc", 0.9026, 0.9247, 0.7249], ["O", 0.9368, 0.537, 0.8737], ["O", 0.1976, 0.304, 0.0815], ["O", 0.8339, 0.2626, 0.8875], ["Si", 0.1183, 0.316, 0.1952], ["Sc", 0.0694, 0.0266, 0.9958], ["Sc", 0.6613, 0.51, 0.493], ["Sc", 0.5474, 0.1281, 0.1382], ["O", 0.0355, 0.6354, 0.2685], ["O", 0.6162, 0.9695, 0.1447], ["O", 0.1528, 0.4546, 0.2145], ["Si", 0.5338, 0.788, 0.4333], ["O", 0.9296, 0.3255, 0.4941], ["Sc", 0.2343, 0.4827, 0.0511], ["Si", 0.5834, 0.23, 0.9227], ["O", 0.9601, 0.7538, 0.7156], ["O", 0.5902, 0.5129, 0.1511], ["O", 0.2115, 0.6576, 0.0728], ["O", 0.622, 0.805, 0.7412], ["O", 0.2741, 0.8708, 0.1634], ["O", 0.3371, 0.2161, 0.4138], ["O", 0.2308, 0.033, 0.3214], ["O", 0.1194, 0.4923, 0.4303], ["Si", 0.9235, 0.8556, 0.4685], ["Sc", 0.2882, 0.1828, 0.976], ["O", 0.7508, 0.2396, 0.4379], ["O", 0.4561, 0.9652, 0.7365], ["O", 0.9821, 0.3137, 0.1808], ["O", 0.2447, 0.6442, 0.3051], ["O", 0.8033, 0.433, 0.1608], ["Si", 0.1086, 0.0038, 0.5667], ["O", 0.4983, 0.2981, 0.1678], ["Sc", 0.8432, 0.2727, 0.0598], ["Si", 0.848, 0.6207, 0.9299], ["O", 0.1925, 0.0796, 0.1059], ["O", 0.4669, 0.1648, 0.9696], ["Si", 0.3232, 0.7164, 0.7935], ["O", 0.6774, 0.1714, 0.0187], ["O", 0.1504, 0.414, 0.6969], ["O", 0.4064, 0.7527, 0.69], ["O", 0.8806, 0.8309, 0.3377], ["Si", 0.9055, 0.6693, 0.6241], ["O", 0.2963, 0.8319, 0.8732], ["O", 0.774, 0.2288, 0.2266], ["Sc", 0.3448, 0.7477, 0.0235], ["O", 0.1849, 0.474, 0.8941], ["Si", 0.9341, 0.835, 0.0277], ["O", 0.2008, 0.0588, 0.8913], ["O", 0.5491, 0.6499, 0.4348], ["O", 0.0484, 0.8698, 0.0989], ["O", 0.2063, 0.6635, 0.7529], ["O", 0.0479, 0.9166, 0.472], ["Si", 0.1409, 0.5539, 0.3137], ["Sc", 0.145, 0.7559, 0.1903], ["Si", 0.5055, 0.8516, 0.6817], ["Sc", 0.4842, 0.8815, 0.2214], ["O", 0.5597, 0.4025, 0.4293], ["Sc", 0.2911, 0.9741, 0.7691], ["O", 0.1477, 0.2422, 0.306], ["O", 0.4139, 0.8029, 0.3642], ["O", 0.4562, 0.7278, 0.1511], ["O", 0.842, 0.9011, 0.5664], ["O", 0.6358, 0.1955, 0.7993], ["Si", 0.4784, 0.4319, 0.1433], ["Sc", 0.4203, 0.6345, 0.2982], ["O", 0.5799, 0.1561, 0.3149], ["O", 0.2642, 0.2702, 0.842], ["Si", 0.7171, 0.1561, 0.3319], ["O", 0.6031, 0.5778, 0.7634], ["O", 0.3724, 0.4461, 0.7611]]}, "structure_after_r2scan": {"lattice_angstrom": [[11.498, 0.04, 0.213], [0.04, 11.869, -0.176], [0.213, -0.176, 11.617]], "sites_fractional": [["O", 0.7681, 0.6928, 0.8444], ["Si", 0.2694, 0.008, 0.1915], ["O", 0.3996, 0.6472, 0.8834], ["O", 0.7375, 0.5562, 0.9993], ["O", 0.7639, 0.6499, 0.2054], ["Si", 0.2138, 0.1637, 0.3926], ["Si", 0.7191, 0.5401, 0.1366], ["Si", 0.6858, 0.68, 0.7357], ["Si", 0.8079, 0.2943, 0.5617], ["O", 0.9825, 0.5448, 0.6255], ["Sc", 0.0625, 0.4096, 0.5498], ["O", 0.0288, 0.0158, 0.6777], ["O", 0.8274, 0.2016, 0.659], ["O", 0.5474, 0.8687, 0.5445], ["O", 0.8002, 0.5096, 0.3969], ["O", 0.1289, 0.1312, 0.5017], ["Sc", 0.7613, 0.9131, 0.2515], ["O", 0.3963, 0.4705, 0.2705], ["O", 0.742, 0.4029, 0.6128], ["O", 0.8151, 0.8753, 0.0822], ["Sc", 0.0783, 0.5566, 0.7761], ["Sc", 0.463, 0.3136, 0.3627], ["Sc", 0.8434, 0.3594, 0.3157], ["O", 0.4071, 0.0339, 0.1682], ["O", 0.9509, 0.7147, 0.491], ["O", 0.3976, 0.471, 0.0404], ["O", 0.6255, 0.8441, 0.3267], ["Sc", 0.7735, 0.0203, 0.997], ["O", 0.2373, 0.9638, 0.6052], ["O", 0.9274, 0.6922, 0.0012], ["Si", 0.782, 0.1811, 0.7914], ["Sc", 0.8671, 0.6496, 0.3344], ["O", 0.7992, 0.046, 0.8218], ["O", 0.9108, 0.1036, 0.0488], ["O", 0.9522, 0.9061, 0.9115], ["Si", 0.2541, 0.3855, 0.786], ["O", 0.7739, 0.6559, 0.6205], ["Sc", 0.4983, 0.4961, 0.8526], ["O", 0.5752, 0.3697, 0.9322], ["O", 0.769, 0.0415, 0.3549], ["Sc", 0.9053, 0.9206, 0.7308], ["O", 0.9311, 0.5241, 0.8623], ["O", 0.1942, 0.3031, 0.0766], ["O", 0.843, 0.2591, 0.8884], ["Si", 0.1155, 0.3181, 0.1958], ["Sc", 0.0632, 0.0201, 0.0001], ["Sc", 0.6559, 0.5129, 0.5238], ["Sc", 0.5458, 0.1391, 0.1451], ["O", 0.0349, 0.6317, 0.2736], ["O", 0.634, 0.9872, 0.1413], ["O", 0.1526, 0.4549, 0.2138], ["Si", 0.5398, 0.7943, 0.4287], ["O", 0.9294, 0.3243, 0.4883], ["Sc", 0.2274, 0.4855, 0.0469], ["Si", 0.5814, 0.2358, 0.9237], ["O", 0.9639, 0.7485, 0.7187], ["O", 0.5789, 0.5251, 0.1639], ["O", 0.2081, 0.6583, 0.0697], ["O", 0.6239, 0.8031, 0.7373], ["O", 0.2687, 0.8714, 0.1646], ["O", 0.3267, 0.232, 0.4257], ["O", 0.2368, 0.0428, 0.3235], ["O", 0.1357, 0.4952, 0.4322], ["Si", 0.9319, 0.8549, 0.4697], ["Sc", 0.282, 0.1806, 0.971], ["O", 0.7389, 0.2475, 0.4477], ["O", 0.457, 0.9652, 0.7439], ["O", 0.9769, 0.3166, 0.1833], ["O", 0.2482, 0.6501, 0.2992], ["O", 0.7869, 0.4243, 0.162], ["Si", 0.1137, 0.0078, 0.5639], ["O", 0.4987, 0.3064, 0.1752], ["Sc", 0.8391, 0.2667, 0.0619], ["Si", 0.8428, 0.6104, 0.924], ["O", 0.1895, 0.0769, 0.1075], ["O", 0.4626, 0.1735, 0.973], ["Si", 0.3244, 0.7139, 0.7866], ["O", 0.6739, 0.1801, 0.0197], ["O", 0.1579, 0.4054, 0.6875], ["O", 0.4077, 0.7575, 0.6816], ["O", 0.8862, 0.8313, 0.3391], ["Si", 0.9184, 0.6668, 0.6193], ["O", 0.2892, 0.827, 0.8699], ["O", 0.7652, 0.2248, 0.2332], ["Sc", 0.3432, 0.7491, 0.0202], ["O", 0.1856, 0.4675, 0.8874], ["Si", 0.9336, 0.8253, 0.0215], ["O", 0.1948, 0.0542, 0.8897], ["O", 0.5546, 0.6581, 0.4312], ["O", 0.0439, 0.8629, 0.0981], ["O", 0.2113, 0.6541, 0.7438], ["O", 0.0556, 0.9198, 0.4673], ["Si", 0.1468, 0.5568, 0.3148], ["Sc", 0.139, 0.7564, 0.1955], ["Si", 0.5089, 0.855, 0.6791], ["Sc", 0.4934, 0.8852, 0.2147], ["O", 0.5529, 0.4117, 0.4517], ["Sc", 0.2853, 0.9685, 0.7636], ["O", 0.1441, 0.2467, 0.3065], ["O", 0.4197, 0.8095, 0.3589], ["O", 0.4619, 0.7362, 0.141], ["O", 0.846, 0.8973, 0.572], ["O", 0.639, 0.1961, 0.7996], ["Si", 0.4711, 0.4362, 0.1514], ["Sc", 0.4309, 0.6402, 0.2921], ["O", 0.5673, 0.1618, 0.3252], ["O", 0.2642, 0.2611, 0.8321], ["Si", 0.707, 0.1596, 0.3431], ["O", 0.5982, 0.576, 0.7288], ["O", 0.3813, 0.4342, 0.7574]]}, "run_times": ["r²SCAN and HSE06 on the channel's crystal in our DFT code (4 atoms): 11 s on 16 vCPUs (Intel Xeon).", "melt, quench and vibrations of the glass with PET-MAD, 6 runs (110 atoms): 1,724 to 2,504 s each on 4 vCPUs (AMD EPYC).", "r²SCAN relaxation of the glass in our DFT code, 6 runs (110 atoms): 144 to 370 s each on 16 vCPUs (AMD EPYC, Intel Xeon).", "levels of the glass in our DFT code, once with HSE06 and twice with dielectric-dependent PBE0, 6 runs (110 atoms): 204 to 1,012 s each on 16 vCPUs (AMD EPYC).", "melt and quench of the insulator on the channel with PET-MAD, 10 runs (298 atoms): 1,475 to 3,353 s each on 16 vCPUs (AMD EPYC).", "r²SCAN relaxation of the stack in our DFT code, 10 runs (388 atoms): 315 to 712 s each on 16 vCPUs (AMD EPYC, Intel Xeon)."]}